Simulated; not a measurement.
{"formula": "BaSr2BiO6", "space_group": "P2_1/c", "property": "electric field gradients and quadrupole couplings", "method": {"name": "r²SCAN", "program": "dft", "known_error": "In our tests on 74 crystals, none a known magnet or with a U, 83 quadrupole couplings lay typically 10% from the measured ones, but small ones can be far off, and in four salts with nearly degenerate d orbitals Fe's Mössbauer splittings were mostly 1.6 to 3 times too large."}, "notes": ["The gradients are for atoms at rest. Vzz is the tensor's principal value of largest size. A coupling is the size of eQVzz/h, for the isotope's tabulated quadrupole moment Q (Stone, IAEA, INDC(NDS)-0833, 2021, and for Bi arXiv:2503.19488). A site's number counts its element's sites in the structure's order. The gradients are calculated with harder PAW data than usual, which can change the gradients at elements other than Bi by about a tenth.", "Spin–orbit coupling is left out, which can move the gradients at and beside Bi. In our tests it moved some heavy elements' by next to nothing, and Bi's in Bi₂Se₃ by over half.", "The gradients are those of the magnetic state, whose order, uneven filling of the orbitals or slight distortion can give a site a gradient or an asymmetry that the structure's symmetry forbids. Where it makes a site's atoms differ, the largest is given. An NQR line leaves out the hyperfine field of that order, which would split it.", "The remaining notes are on the crystal's structure and ground state.", "r²SCAN can give a metal moments that are too large, or that the real one lacks, and can choose the wrong order."], "caution": "Some of these results are doubtful; see the notes after them.", "structure": {"cell": {"a": 6.066, "b": 6.472, "c": 10.509, "beta": 124.1}, "sites": [["Ba", "2a", 0, 0, 0], ["Sr", "4e", 0.2163, 0.0477, 0.7302], ["Bi", "2d", 0.5, 0, 0.5], ["O", "4e", 0.174, 0.1662, 0.4613], ["O", "4e", 0.2402, 0.738, 0.4033], ["O", "4e", 0.4138, 0.0927, 0.2842]], "relaxed_in": "r²SCAN", "starting_structure": "a calculated one from the Alexandria database"}, "values": {"sites": {"Ba": {"Vzz_1e21_V_per_m2": -14.8, "asymmetry": 0.52, "isotope": "137Ba", "quadrupole_coupling_size_MHz": 84.5, "highest_NQR_line_MHz": 44.1}, "Sr": {"Vzz_1e21_V_per_m2": -6.44, "asymmetry": 0.94, "isotope": "87Sr", "quadrupole_coupling_size_MHz": 47.5, "highest_NQR_line_MHz": 7.32}, "Bi": {"Vzz_1e21_V_per_m2": -15.4, "asymmetry": 0.96, "Vzz_axis": "towards a neighbouring O", "isotope": "209Bi", "quadrupole_coupling_size_MHz": 157, "highest_NQR_line_MHz": 24.1}, "O1": {"Vzz_1e21_V_per_m2": 9.51, "asymmetry": 0.29, "isotope": "17O", "quadrupole_coupling_size_MHz": 5.89, "highest_NQR_line_MHz": 1.74}, "O2": {"Vzz_1e21_V_per_m2": -7.5, "asymmetry": 0.24, "isotope": "17O", "quadrupole_coupling_size_MHz": 4.64, "highest_NQR_line_MHz": 1.38}, "O3": {"Vzz_1e21_V_per_m2": -7.54, "asymmetry": 0.59, "isotope": "17O", "quadrupole_coupling_size_MHz": 4.67, "highest_NQR_line_MHz": 1.32}}}, "ground_state": {"method": "r²SCAN", "program": "dft", "energy_above_hull_meV_per_atom": 123, "magnetic_order": "ferromagnetic", "kind_of_order_is_decided_in_this_method": false}, "notes_on_the_results": {"notes": ["By Löwdin's projections, Bi's p orbital along the axis of Vzz holds 0.57 electrons, and the two across it 0.56 each on average. These counts move charge from anions to cations, so they compare only between sites with like neighbours, and to about 0.03 electron. In our tests an imbalance of under 0.2 electron followed the gradient poorly.", "At Ba, Sr, O1, O2 and O3, a coarser mesh of k-points may change the gradient by up to a quarter, or by 0.04 × 10²¹ V/m² where it is small.", "Where the asymmetry is near 1, Vzz's sign and axis say little.", "The remaining notes are on the crystal's structure and ground state.", "The magnetic order is undecided, since the lowest states are too close to rank with confidence.", "The crystal's carriers and moments are those of holes in its anions' p bands. A functional without exact exchange spreads such holes too far, and so can a hybrid on the same symmetric structure. A real crystal would probably trap them, on single anions or in bonds between two, and not be a magnetic metal."]}, "run_times": {"this_property": ["r²SCAN single point with electric field gradients, 2 runs (20 atoms, spin-polarised, 800 eV cutoff): 3.5 min (280 k-points) and 3.7 min (560 k-points) on 16 vCPUs.", "r²SCAN single point (20 atoms, 280 k-points, spin-polarised): 1.8 min on 16 vCPUs (Intel Xeon).", "Together these used 2.4 vCPU-hours."]}}